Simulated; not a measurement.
{"formula": "C6H6N4S4", "space_group": "C2/c", "property": "Bader charges", "method": {"name": "r²SCAN+rVV10, with Bader's analysis of the density", "program": "our DFT code", "known_error": "In our tests on over 100 crystals, our DFT code's and VASP's mean charges of an element differed by 0.01 e in the median, and by about 0.3 e at most, in perchlorates, where our DFT code's match a calculation with all the electrons."}, "notes": ["Sites are numbered by element in the order of the structure's list, and are given only where an element's atoms differ by 0.05 e or more.", "A Bader charge is not an oxidation state: in a salt it's usually smaller, and in an alloy it also counts how the atoms share the space.", "Our own script averages the atoms' charges, and gives any maximum of the density on a bond between two like atoms of a non-metal or metalloid to those atoms.", "The remaining notes are on the crystal's structure and ground state.", "In a crystal of molecules, the gap in r²SCAN+rVV10 was typically 35 to 45% narrower than by G₀W₀ in our tests."], "structure": {"cell": {"a": 8.252, "b": 6.908, "c": 17.626, "beta": 100.32}, "sites": [["C", "8f", 0.0265, 0.2084, 0.0431], ["C", "8f", 0.0713, 0.3903, 0.086], ["C", "8f", 0.1017, 0.3291, 0.6653], ["H", "8f", 0.0262, 0.0878, 0.0831], ["H", "8f", 0.0971, 0.2156, 0.4913], ["H", "8f", 0.1159, 0.1797, 0.0058], ["N", "8f", 0.208, 0.484, 0.0847], ["N", "8f", 0.2268, 0.3555, 0.6305], ["S", "8f", 0.0511, 0.4989, 0.3552], ["S", "8f", 0.1127, 0.1429, 0.7343]], "relaxed_in": "r²SCAN+rVV10", "starting_structure": "a measured one from the Crystallography Open Database"}, "values": {"mean_charges_e": {"C": 0.27, "H": 0.07, "N": -0.76, "S": 0.25}, "charges_of_unlike_sites_e": {"C1": 0.0, "C2": 0.48, "C3": 0.31, "S1": 0.33, "S2": 0.18}, "mean_basin_volumes_Å3": {"C": 9.0, "H": 6.2, "N": 14.1, "S": 24.7}}, "ground_state": {"method": "r²SCAN+rVV10", "program": "our DFT code", "energy_above_hull_meV_per_atom": 284, "magnetic_order": "none"}, "notes_on_the_results": {"notes": ["The remaining notes are on the crystal's structure and ground state.", "Its volume ends 8% smaller than in the measured structure from which it began. The calculation leaves out thermal and zero-point expansion."]}, "run_times": {"this_property": ["Our DFT code, r²SCAN+rVV10 single point with Bader charges (40 atoms, 100 k-points): 25 s on 16 vCPUs (AMD EPYC)."]}}